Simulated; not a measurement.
{"formula": "V14WMo", "space_group": "Cmmm", "property": "relaxed structure and formation energy", "method": {"name": "r²SCAN", "program": "dft", "known_error": "On magnetic metals in our tests, it missed measured formation enthalpies by 0.08 eV per atom and volumes by 2% on average. Its competing phases and elements may have used any of our builds. Put on one zero, their energies agreed within 0.13 meV per atom in nine of ten, but about one magnetic run in fifty ended in another state."}, "notes": ["A learned potential took the relaxation's first steps, and DFT finished it. No distortion of lower symmetry was looked for, except any that an order of spins or orbitals brings, so the crystal may be unstable against one.", "The values with spin–orbit coupling rest on a further run, with no atom moved and the spins started along c. All the others leave it out.", "The hull is built from a list of measured and predicted phases of these elements, in the same method. Most of those were relaxed by a learned potential and then loosely by DFT, which in a few left the potential's cell as it was.", "In our tests the cohesive energies of 22 transition metals missed by 0.4 eV per atom on average, and a compound carries its elements' errors in proportion.", "The states at the Fermi level are averaged over about 0.1 eV.", "A label such as V1 counts that element's sites, in the structure's order.", "The formation energy is relative to bcc V, bcc W and bcc Mo.", "Our list of phases has no other structure of this formula, so none was compared."], "caution": "Some of these results are doubtful; see the notes after them.", "structure": {"cell": {"a": 6.046, "b": 8.568, "c": 8.455}, "sites": [["V", "2a", 0, 0, 0], ["V", "2b", 0.5, 0, 0], ["V", "4e", 0.25, 0.25, 0], ["V", "4f", 0.25, 0.25, 0.5], ["V", "8n", 0, 0.2509, 0.242], ["V", "8o", 0.2494, 0, 0.2475], ["W", "2c", 0.5, 0, 0.5], ["Mo", "2d", 0, 0, 0.5]], "relaxed_in": "r²SCAN", "before_relaxation": {"source": "a calculated one from the Alexandria database", "space_group": "Cmmm", "cell": {"a": 6.079, "b": 8.528, "c": 8.537}, "sites": [["V", "2a", 0, 0, 0], ["V", "2b", 0.5, 0, 0], ["V", "4e", 0.25, 0.25, 0], ["V", "4f", 0.25, 0.25, 0.5], ["V", "8n", 0, 0.2514, 0.2405], ["V", "8o", 0.2489, 0, 0.2464], ["W", "2c", 0.5, 0, 0.5], ["Mo", "2d", 0, 0, 0.5]]}}, "values": {"formation_energy_eV_per_atom": -0.034, "energy_above_hull_meV_per_atom": 13, "cohesive_energy_eV_per_atom": 4.97, "band_gap_eV": 0.0, "states_at_fermi_level_per_eV_per_atom": 1.17, "unenhanced_sommerfeld_coefficient_mJ_per_K2_per_mol_of_atoms": 2.75, "density_g_per_cm3": 7.53, "volume_Å3_per_atom": 13.69, "magnetic_order": "antiferromagnetic", "kind_of_order_is_decided_in_this_method": true, "net_moment_μB_per_formula_unit": 0.0, "formation_energy_with_spin_orbit_eV_per_atom": -0.032, "band_gap_with_spin_orbit_eV": 0.0, "states_at_fermi_level_with_spin_orbit_per_eV_per_atom": 1.17, "dimensions_of_bonding": 3, "is_polar": false, "nearest_neighbours_Å": {"V–V": 2.54, "V–Mo": 2.61, "V–W": 2.62}, "neighbours": {"V1, V2 and V3": "14 V (8 at 2.54 to 2.62 and 6 at 2.96 to 3.02 Å)", "V4": "2 Mo at 2.62 Å, 2 W at 2.62 Å and 10 V (4 at 2.65 and 6 at 3.02 Å)", "V5": "12 V at 2.54 to 3.02 Å, 1 W at 3.05 Å and 1 Mo at 3.06 Å", "V6": "12 V (6 at 2.58 to 2.63 and 6 at 2.99 to 3.03 Å), 1 Mo at 2.61 Å and 1 W at 2.62 Å", "W": "12 V (8 at 2.62 and 4 at 3.05 Å) and 2 Mo at 3.02 Å", "Mo": "12 V (4 at 2.61, 4 at 2.62 and 4 at 3.06 Å) and 2 W at 3.02 Å"}, "lowest_mixture_of_other_formulas": [{"formula": "V14Mo", "space_group": "P-1", "share_of_atoms": 0.877, "formation_energy_eV_per_atom": -0.04, "structure_is_from": "our own calculations"}, {"formula": "V4W5", "space_group": "C2/m", "share_of_atoms": 0.113, "formation_energy_eV_per_atom": -0.09, "structure_is_from": "OQMD"}, {"formula": "V3Mo2", "space_group": "R-3m", "share_of_atoms": 0.01, "formation_energy_eV_per_atom": -0.121, "structure_is_by_analogy": true}], "energy_above_that_mixture_meV_per_atom": 13}, "notes_on_the_results": {"notes": ["The relaxed crystal is itself among the listed phases, one from Alexandria.", "Only some starts reach its moments, and DFT often gives such a metal moments that the real one lacks, so this one's may not be real.", "In its magnetic order, a distortion strains the crystal by up to 0.6%, which is averaged out in the structure that is given."]}, "run_times": {"relaxation_and_ground_state": ["The learned potential PET-OMat, first guess at the structure, which DFT may not use (16 atoms): 9 s on 4 vCPUs (Intel Xeon).", "r²SCAN single point, 7 runs (16 atoms): from 15 s (144 k-points, light settings) to 39 s (48 k-points, spin-polarised) on 4 vCPUs (AMD EPYC), summing to 2.4 min.", "r²SCAN single point, 43 runs: from 11 s (16 atoms, 144 k-points, spin-polarised, light settings) to 3.6 min (32 atoms, 480 k-points, spin-polarised) on 16 vCPUs (AMD EPYC), summing to 34 min.", "r²SCAN relaxation, 9 runs: from 38 s (16 atoms, 968 k-points, 4 steps) to 3.9 min (32 atoms, 480 k-points, spin-polarised, 5 steps) on 16 vCPUs (AMD EPYC), summing to 16 min.", "r²SCAN single point with band energies (32 atoms, 480 k-points, bands at 189 k-points, spin-polarised): 5.0 min on 16 vCPUs (AMD EPYC).", "r²SCAN single point with density of states (32 atoms, 54 k-points, 432-point k-mesh for the density of states, spin-polarised): 84 s on 16 vCPUs (AMD EPYC).", "r²SCAN+SOC single point with density of states (32 atoms, 54 k-points, 432-point k-mesh for the density of states): 6.8 min on 16 vCPUs (AMD EPYC).", "Together these used 17 vCPU-hours."]}}